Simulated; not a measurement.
{"formula": "LaHPo", "space_group": "P-6m2", "property": "point defect", "of": {"defect": "La vacancy"}, "method": {"name": "HSE06 supercell at one k-point, with the atoms held where r²SCAN left them after a search in PBEsol, and corrected for its size", "program": "VASP 6.6.1, with our DFT code for the band gap and the permittivities, and pydefect 0.10.1 for the correction", "known_error": "This sort of defect wasn't checked systematically, but donors' levels deeper than 0.1 eV were 0.3 eV from measured ones on average, and anion vacancies' 0.5 eV."}, "notes": ["Charges from +3 to −3 were calculated, in a supercell of 48 atoms whose images lie 11.4 Å apart. There, at one mean-value k-point, away from Γ, VASP relaxed 50 defect structures with PBEsol, and then, with r²SCAN, the best at each charge that the defect held. A relaxation stops, often at its first step in the second functional, once it is predicted to gain under 4 meV more in the first or 8 meV in the second, and that gain is counted. One that runs out of steps may have up to 50 meV left. The size correction (after Kumagai and Oba) uses a static permittivity of 14.4 to 16.9 by axis.", "Only the nearest neighbours are listed, so longer bonds may be left out.", "The remaining notes are on the crystal's structure and ground state.", "Nearly all the compounds of Po from which the hull is built are copies of like elements' compounds, so a missing competing phase is likelier than usual.", "Without spin–orbit coupling, the gap in r²SCAN of a compound of Pb, Bi or Po can be far wider than the real one, as it is in PbTe and Bi₂Te₃.", "With spin–orbit coupling a gap in r²SCAN is usually too narrow, so it needn't be nearer the real one than the gap without."], "caution": "Some of these results are doubtful; see the notes after them.", "values": {"host_band_gap_eV": 2.23, "stable_charges": [2, 1, -1, -3], "further_charges_may_be_stable": true, "transition_levels": [{"charges": "+2/+1", "above_valence_band_eV": 0.12, "below_conduction_band_eV": 2.11}, {"charges": "+1/-1", "above_valence_band_eV": 0.47, "below_conduction_band_eV": 1.76}, {"charges": "-1/-3", "above_valence_band_eV": 1.77, "below_conduction_band_eV": 0.47}]}, "structure": {"cell": {"a": 4.294, "c": 4.568}, "sites": [["La", "1a", 0, 0, 0], ["H", "1c", "1/3", "2/3", 0], ["Po", "1f", "2/3", "1/3", 0.5]], "relaxed_in": "r²SCAN", "starting_structure": "a guess, made by putting other elements into another crystal's structure, with its cell estimated from like compounds, by learned potentials and a fit to DFT's volumes"}, "ground_state": {"method": "r²SCAN", "program": "our DFT code", "energy_above_hull_meV_per_atom": 0, "magnetic_order": "none"}, "notes_on_the_results": {"notes": ["VASP then ran HSE06 on eight of the defect's structures and on the perfect cell, with the atoms held. Those are the states that were stable in r²SCAN or might become so, and the hybrid hasn't tested any other charge. The valence-band top is the perfect cell's highest level, moved by r²SCAN's step from its k-point to the true top, and the gap of 2.2 eV is HSE06's by our DFT code. These values leave out spin–orbit coupling, which narrows the ground state's gap by 0.59 eV.", "As the Fermi level rises through the gap, the defect's charge goes from +2 to +1, then −1, then −3. (+2/+1) lies 0.12 eV above the valence-band top and 2.11 eV below the conduction-band bottom. (+1/−1) lies 0.47 eV above the valence-band top and 1.76 eV below the conduction-band bottom. It takes more than one electron at once, but there the charge 0 lies 0.06 eV higher, so near that a negative U isn't shown. (−1/−3) lies 1.77 eV above the valence-band top and 0.47 eV below the conduction-band bottom. It takes more than one electron at once (negative U), and there the charge −2 lies 0.70 eV higher.", "Counting from the valence-band top, the study from r²SCAN's energies, in the same gap, has (+2/+1) at 0.21 eV; (+1/−1) at 0.48 eV; (−1/−3) at 1.73 eV.", "At a charge of −3, its 3 nearest H (at first 2.48 Å away) move about 0.4 Å outwards. At a charge of −1, one H atom nearby moves 2.2 Å, into the empty site, and then has 1 H at 0.77 Å, while one other H atom moves 2.2 Å towards the site. At a charge of +1, one H atom nearby moves 3.6 Å, into the empty site, and then has 1 H at 0.80 Å, while 2 other H atoms move 2.3 to 3.6 Å, and 4 atoms have between them formed 1 H–H bond of 0.80 Å and 1 H–Po bond of 1.97 Å. At a charge of +2, with one unpaired electron and 64% of the atoms' spin on four Po, one H atom nearby moves 4.4 Å, into the empty site, and then has 1 H at 0.81 Å, while 2 other H atoms move 2.3 to 3.6 Å, and 4 atoms have between them formed 1 H–H bond of 0.81 Å and 1 H–Po bond of 1.92 Å.", "At a charge of +3, HSE06 leaves a force of 1.1 eV/Å, net of any in the perfect cell, on an atom of a localised state that misses being stable by 0.40 eV, so that state might gain up to some tenths of an eV by relaxing.", "At a charge of −1 or above, the vacancy's holes can bond the anions around it in many ways. So further starting structures brought those anions together, or moved one towards the empty site. The most promising new structures, if any, were also relaxed in r²SCAN, and count where it finds them clearly lower. A still lower one isn't ruled out. Much of the conduction-band bottom lies on La, whose 4f levels r²SCAN misplaces, so the defect's levels are less sure than usual. That near the valence-band top, and at so high a charge, (+2/+1) may not lie in the gap at all, given the error of the correction for the cell's size. Not every starting structure settled in the search for a distortion that traps a hole at a charge of −3, so a lower state at a charge of −2 may have been missed."]}, "run_times": {"this_property": ["Our DFT code, r²SCAN single point (3 atoms, 135 k-points): 2 s on 4 vCPUs (Intel Xeon).", "Our DFT code, HSE06 single point with band energies (3 atoms, 135 k-points, bands at 4 k-points): 14 s on 16 vCPUs (AMD EPYC).", "Our DFT code, r²SCAN single point with band energies (3 atoms, 7×7×7 k-mesh, bands at 4 k-points): 3 s on 4 vCPUs (AMD EPYC).", "Our DFT code, r²SCAN DFPT Γ-point phonons, permittivity and Born charges with their ground state (3 atoms, 294 k-points, 384-point k-mesh for the field's response in a reduced basis, 1,440-point k-mesh for the sum of the electric susceptibility): 73 s on 4 vCPUs (AMD EPYC).", "pydefect, finite-size charge corrections, 71 runs: 1 to 4 s each on 4 vCPUs, summing to 2.9 min.", "Its runs, timed or not, include those on the perfect crystal, and the semilocal search for the defect's structures."]}}